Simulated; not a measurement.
{"formula": "BaPtZn3", "space_group": "Cmcm", "property": "plasma frequency and Fermi velocity", "method": {"name": "r²SCAN", "program": "The DFT code and BoltzTraP2 26.3.1", "known_error": "In our tests on 28 metals, its plasma frequencies missed the measured ones by 13% in the median and were mostly too high, most of all in the magnets Fe and FeSn, at 1.7 and 2.6 times the measured."}, "notes": ["BoltzTraP2 interpolated the bands from 440 irreducible k-points. The sums over the Fermi surface are at 300 K, without spin–orbit coupling. The plasma frequency is Drude's, unscreened. All electrons are taken to have one mean free path λ, which isn't calculated. Correlations that make electrons heavier are left out."], "caution": "The crystal's structure or ground state is in some doubt; see the notes after the results.", "structure": {"cell": {"a": 4.345, "b": 17.111, "c": 5.975}, "sites": [["Ba", "4c", 0, 0.0761, 0.25], ["Pt", "4c", 0, 0.828, 0.25], ["Zn", "4c", 0, 0.4155, 0.25], ["Zn", "8f", 0, 0.2886, 0.0204]], "relaxed_in": "r²SCAN", "starting_structure": "a calculated one from the Alexandria database"}, "values": {"plasma_frequency_eV": 3.7, "rms_fermi_velocity_1e5_m_per_s": 5.19, "resistivity_times_mean_free_path_1e-16_ohm_m2": 20.6, "lowest_plasma_frequency_eV": 2.29, "highest_plasma_frequency_eV": 4.66, "resistivity_times_mean_free_path_along_best_axis_1e-16_ohm_m2": 14.1, "resistivity_times_mean_free_path_along_worst_axis_1e-16_ohm_m2": 40.2}, "ground_state": {"method": "r²SCAN", "program": "dft", "energy_above_hull_meV_per_atom": 37, "magnetic_order": "none"}, "notes_on_the_results": {"notes": ["The plasma frequency is 4.66 eV along a, 3.75 along c and 2.29 along b, with a root mean square of 3.70. On their own k-mesh, these sums have 0.43 states per eV and atom at the Fermi level.", "The resistivity times λ is 14.1 × 10⁻¹⁶ Ω m² along a, 20.0 along c and 40.2 along b, with a harmonic mean of 20.6.", "The remaining notes are on the crystal's structure and ground state.", "Another structure of this formula, one from OQMD in space group Imma, lies 36 meV per atom below the crystal."]}, "run_times": {"this_property": ["r²SCAN single point with band energies, 5 runs (10 atoms, 216 k-points): from 7 s (bands at 80 k-points) to 41 s (bands at 320 k-points) on 16 vCPUs, summing to 95 s.", "BoltzTraP2, band interpolation and Boltzmann transport, 3 runs (10 atoms, 7 bands): from 5 s (80 irreducible k-points) to 6 s (440 irreducible k-points) on 4 vCPUs (AMD EPYC), summing to 16 s.", "Together these used 26 vCPU-minutes."]}}